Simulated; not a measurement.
{"formula": "RbCdCl3", "space_group": "Pnma", "property": "point defect", "of": {"defect": "S on Cl's site", "site": ["Cl", "4c", 0.4737, 0.25, 0.1012]}, "method": {"name": "HSE06 supercell at one k-point, with the atoms held where r²SCAN+rVV10 left them after a search in PBEsol, and corrected for its size", "program": "VASP 6.6.1, with our DFT code for the band gap and the permittivities, and pydefect 0.10.1 for the correction"}, "notes": ["Charges from +3 to −1 were calculated, in a supercell of 60 atoms whose images lie 9.7 Å apart. There, at one mean-value k-point, away from Γ, VASP relaxed 20 defect structures with PBEsol, and then, with r²SCAN+rVV10, the best at each charge that the defect held. A relaxation stops, often at its first step in the second functional, once it is predicted to gain under 4 meV more in the first or 8 meV in the second, and that gain is counted. One that runs out of steps may have up to 50 meV left. The size correction (after Kumagai and Oba) uses a static permittivity of 5.5 to 7.6 by axis. Of three sites it is on the one that is lowest at a charge of −1, by 0.57 and 1.14 eV in PBEsol. Its other charges were started only there, and on another site its levels may differ.", "Only the nearest neighbours are listed, so longer bonds may be left out.", "The remaining notes are on the crystal's structure and ground state.", "The gap of a halide in r²SCAN+rVV10 is typically 25 to 35% too narrow, by our tests."], "caution": "Some of these results are doubtful; see the notes after them.", "structure": {"cell": {"a": 8.882, "b": 4.017, "c": 14.893}, "sites": [["Rb", "4c", 0.0745, 0.25, 0.1736], ["Cd", "4c", 0.334, 0.25, 0.9434], ["Cl", "4c", 0.2125, 0.25, 0.7909], ["Cl", "4c", 0.331, 0.25, 0.5043], ["Cl", "4c", 0.4737, 0.25, 0.1012]], "relaxed_in": "r²SCAN+rVV10", "starting_structure": "a measured one from the Crystallography Open Database"}, "values": {"host_band_gap_eV": 5.12, "stable_charges": [3, 1, 0, -1], "transition_levels": [{"charges": "+3/+1", "above_valence_band_eV": 0.81, "below_conduction_band_eV": 4.3}, {"charges": "+1/0", "above_valence_band_eV": 1.97, "below_conduction_band_eV": 3.15}, {"charges": "0/-1", "above_valence_band_eV": 1.97, "below_conduction_band_eV": 3.15}]}, "ground_state": {"method": "r²SCAN+rVV10", "program": "our DFT code", "energy_above_hull_meV_per_atom": 0, "magnetic_order": "none"}, "notes_on_the_results": {"notes": ["VASP then ran HSE06 on five of the defect's structures and on the perfect cell, with the atoms held. Those are the states that were stable in r²SCAN or might become so, and the hybrid hasn't tested any other charge. The valence-band top is the perfect cell's highest level, moved by r²SCAN's step from its k-point to the true top, and the gap of 5.1 eV is HSE06's by our DFT code.", "As the Fermi level rises through the gap, the defect's charge goes from +3 to +1, then 0, then −1. (+3/+1) lies 0.81 eV above the valence-band top and 4.30 eV below the conduction-band bottom. It takes more than one electron at once (negative U), and there the charge +2 lies 0.39 eV higher. (+1/0) lies 1.97 eV above the valence-band top and 3.15 eV below the conduction-band bottom. (0/−1) lies 1.97 eV above the valence-band top and 3.15 eV below the conduction-band bottom.", "Counting from the valence-band top, the study from r²SCAN+rVV10's energies, in the same gap, has (+3/+1) at 0.67 eV; (+1/0) at 1.60 eV; (0/−1) at 1.99 eV.", "At a charge of −1, it has 3 Cd at 2.49 to 2.54 Å and 2 Rb at 3.40 to 3.57 Å, where Cl had 3 Cd at 2.66 to 2.72 Å and 2 Rb at 3.47 to 3.71 Å. At a charge of 0, with one unpaired electron and 74% of the atoms' spin on one S, it has 3 Cd at 2.57 to 2.64 Å and 1 Rb at 3.59 Å, where Cl had 3 Cd at 2.66 to 2.72 Å and 2 Rb at 3.47 to 3.71 Å (of which 1 Rb is now 3.93 Å away). At a charge of +1, it has 1 Cl at 2.07 Å, 2 Cd at 2.51 to 2.75 Å and 1 Rb at 3.42 Å, where Cl had 3 Cd at 2.66 to 2.72 Å and 2 Rb at 3.47 to 3.71 Å (of which 1 Rb is now 4.14 Å away and 1 Cd is now 4.14 Å away), and lies 1.1 Å off the site. At a charge of +3, it has 2 Cl at 2.03 Å and 1 Rb at 3.27 Å, where Cl had 3 Cd at 2.66 to 2.72 Å and 2 Rb at 3.47 to 3.71 Å (of which 1 Rb is now 3.96 Å away and 3 Cd are now 3.38 to 4.70 Å away), and lies 1.6 Å off the site, and 2 Cl atoms have moved 0.7 Å off their sites.", "The charge 0 is stable by only 0.01 eV, which is within this method's error, so it may not be stable at all. In the study in r²SCAN, the last hole at a charge of +3 is bound hardly more deeply, if at all, than one that traps itself in the perfect crystal, which gains 0.77 eV with its self-interaction avoided. So it may belong or pass to the host, and that charge may not be stable. HSE06 often makes so wide a gap too narrow, by a few tenths of an eV or, in the widest, by over 2 eV, so levels may lie further from one edge or both than is given, and one just inside the true gap may be missed.", "The remaining notes are on the crystal's structure and ground state.", "Learned potentials relaxed some other structures of this formula and put them higher, and DFT didn't calculate them, so one may still be lower."], "on_the_method": {"known_error": "Only two deep acceptors' levels were checked, which were 0.06 and 0.13 eV deeper than measured."}}, "run_times": {"this_property": ["Our DFT code, r²SCAN single point, 2 runs (20 atoms): 18 s (20 k-points) and 30 s (84 k-points) on 4 vCPUs (AMD EPYC).", "Our DFT code, r²SCAN single point with band energies, 2 runs (20 atoms, 20 k-points): 10 s (bands at 22 k-points) and 18 s (bands at 61 k-points) on 16 vCPUs (AMD EPYC).", "Our DFT code, HSE06 single point with band energies (20 atoms, 18 k-points, bands at 2 k-points): 2.5 min on 16 vCPUs (AMD EPYC).", "Our DFT code, r²SCAN single point with band energies (20 atoms, 32 k-points, bands at 4 k-points): 23 s on 4 vCPUs (AMD EPYC).", "Our DFT code, r²SCAN DFPT Γ-point phonons, permittivity and Born charges with their ground state (20 atoms, 20 k-points, further k-points of its own for the field's response): 61 s on 16 vCPUs (AMD EPYC).", "pydefect, finite-size charge corrections, 25 runs: 2 to 3 s each on 4 vCPUs, summing to 55 s.", "Its runs, timed or not, include those on the perfect crystal, and the semilocal search for the defect's structures."]}}